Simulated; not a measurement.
{"material": "amorphous SiO₂/largely crystalline HfO₂ with an oxide layer of 75% Al and 25% Sn", "family": "dipole layers between amorphous silica and largely crystalline hafnia", "design": {"dopant": "Sn", "codopant": "Al", "share": 75}, "added_cations_1e14_per_cm2": {"Al": 5.44, "Sn": 1.81}, "method": "Learned potentials made this structure. NEP89 quenched the two films, and PET-MAD relaxed them, and then, with every mass set to 25 u, melted the middle of the stack at 5000 K, held it at 3200 K for 4.5 ps, cooled it to 1400 K in 9 ps and then to 100 K, and relaxed it. r²SCAN at 500 eV (PAW, Γ point, dipole correction) then relaxed it for up to 12 steps, towards 0.12 eV/Å. Atoms tagged 0 stayed where the potentials put them, and those tagged 2 moved as one body. The undoped stacks' and crystalline oxides' values were calculated beforehand in the DFT code, with the same PAW files. A threshold shift is the vacuum step of a blank, which is the same stack with a layer of HfO₂, less this stack's.", "check_against_measurements": "This method missed its check: for six elements, differences between mean shifts were 0.32 V off, where 0.25 was allowed and predicting no change gives 0.44. That supports a large change's direction, and not its size. The other quantities are unchecked. Measured with Al alone, in other stacks: +40 mV for each 10¹⁴/cm² (Suarez-Segovia et al., IEEE Electron Device Letters), and +0.12 V for 0.56 nm of its oxide (Zheng et al., IEEE Transactions on Electron Devices, 2022). No measured shift was compared for Sn.", "limits": "There is no silicon channel, gate metal or fixed charge, and the layer was put at the interface by hand. The potentials have no explicit long-range electrostatics. PET-MAD's energies favour large dipoles more than r²SCAN's do, so it probably exaggerates differences between layers. The slab's free faces can set its gap. The melt's height is fixed by an assumed volume for each oxide, which the added thickness mostly repeats.", "note": "This is one small glass. Its step scatters from glass to glass by 0.6 to 1.2 V, depending on the layer, so only the mean of many is a prediction. A state's shares are as the DFT code divides it among the atoms, and another division would give other shares.", "zero_of_the_shifts": "The blank only adds HfO₂ to HfO₂, which should shift nothing, yet its vacuum step lies 0.26 ± 0.05 V from that of the stack with no layer, for an unknown cause. So the zero of these shifts is unsure by about that much, and those from the blank were mostly more negative than the measured ones. This layer's mean shift is negative from the blank and positive from the stack with no layer, so the calculation doesn't show which way it moves a threshold.", "threshold_shift_of_all_cells_V": {"mean": -0.05, "standard_error": 0.076, "cells": 117, "mean_from_the_stack_with_no_layer": 0.253}, "r2SCAN": {"vacuum_step_hafnia_less_silica_eV": -0.947, "slab_gap_eV": 1.897, "highest_filled_state_shares": {"O": 0.96, "Si": 0.0, "Hf": 0.04, "Al": 0.0, "Sn": 0.0}, "lowest_empty_state_shares": {"O": 0.53, "Si": 0.02, "Hf": 0.01, "Al": 0.01, "Sn": 0.42}, "threshold_shift_V": -0.283, "largest_force_left_eV_per_angstrom": 0.527, "dopants": {"Al": {"effective_coordination_number": 3.95, "oxygen_bond_angstrom": 1.782, "share_of_its_oxygens_on_Si": 0.25, "share_of_its_oxygens_on_Hf": 0.65}, "Sn": {"effective_coordination_number": 4.61, "oxygen_bond_angstrom": 2.006, "share_of_its_oxygens_on_Si": 0.4, "share_of_its_oxygens_on_Hf": 0.5}}, "Si_O_Si_bridges": 41, "oxygens_on_one_Si": 14, "O_O_bonds": 0}, "structure_from_the_learned_potentials": {"cell_angstrom": [10.5, 10.5, 29.0], "elements": "O Si O O Si Si O O O O O Si O Si O Si O O Si O O O O Si Si O Si O Si O Si O O O Si Si O O Si O O O Si O Si O Si Si Si O O O Si Si O O O Si O O O O O O O Si O O O O O O O O O Hf Hf O O O O O O O O Hf O O O O O O O Hf O O O O O O Hf Hf O O O O Hf O Hf Hf O O O Hf Hf O O O O Hf O O O Hf O Hf O O O Hf Hf Hf O Hf O Hf O Hf Hf Hf Hf O O Hf Al Al O O Al O O O Al O O O Al Sn O O O O Al O Sn", "tags": "100000110010011000101101101111001010101110010001001100001110001000001010212211122222122112221212211112211111122111121221112122222222221111221111111111111111111111111", "positions_angstrom": [[8.318, 9.455, 9.806], [5.124, 1.172, 6.427], [5.323, 3.706, 8.765], [8.865, 1.651, 6.13], [7.66, 2.62, 6.649], [10.136, 1.412, 7.1], [7.608, 2.247, 12.857], [3.984, 0.43, 10.5], [8.237, 4.099, 6.397], [4.528, 6.225, 8.771], [1.157, 0.472, 12.732], [8.641, 9.618, 8.257], [7.549, 8.554, 5.406], [5.354, 0.643, 11.342], [3.118, 3.689, 12.576], [0.167, 6.698, 8.792], [8.772, 8.165, 7.555], [3.753, 8.69, 9.232], [2.985, 10.042, 9.619], [9.89, 0.076, 7.979], [9.131, 3.15, 10.71], [4.994, 1.061, 12.822], [0.75, 8.021, 7.995], [9.674, 7.645, 11.742], [0.575, 10.366, 11.372], [2.434, 0.303, 8.291], [7.213, 8.713, 10.745], [8.026, 7.705, 11.701], [2.188, 4.086, 11.256], [3.308, 4.499, 10.168], [5.025, 7.752, 8.816], [9.002, 6.321, 5.587], [6.141, 1.781, 10.476], [10.246, 2.674, 8.129], [8.624, 10.09, 16.053], [6.013, 2.256, 8.962], [0.551, 3.34, 17.963], [3.163, 4.462, 7.368], [10.367, 2.479, 9.87], [1.18, 5.133, 11.929], [6.298, 9.823, 11.45], [3.552, 1.296, 6.047], [1.809, 5.321, 7.066], [1.998, 8.716, 15.93], [9.44, 5.14, 6.615], [1.423, 5.681, 8.619], [2.34, 0.419, 6.681], [3.274, 4.644, 13.901], [8.935, 7.883, 5.947], [7.305, 10.165, 7.533], [1.725, 9.627, 10.505], [10.237, 3.032, 13.165], [4.047, 4.688, 8.76], [1.264, 8.144, 6.446], [5.156, 1.198, 8.065], [0.493, 4.634, 6.345], [6.229, 7.806, 9.857], [8.839, 3.152, 12.351], [10.358, 0.938, 10.388], [9.471, 5.82, 8.093], [0.996, 1.225, 6.276], [10.416, 8.448, 5.542], [3.573, 6.212, 13.537], [2.024, 6.709, 6.2], [6.22, 2.295, 5.937], [6.49, 9.203, 6.485], [7.465, 2.416, 8.253], [5.609, 8.139, 7.34], [10.232, 7.073, 10.292], [2.268, 9.375, 6.159], [1.305, 3.026, 10.374], [5.518, 10.246, 5.75], [4.502, 5.095, 23.544], [3.296, 9.44, 13.832], [6.986, 10.344, 21.777], [8.461, 3.344, 23.164], [10.054, 6.805, 19.333], [5.77, 10.394, 18.049], [4.391, 4.035, 14.898], [1.736, 3.341, 21.778], [4.504, 8.593, 23.541], [6.984, 3.345, 21.781], [9.709, 3.352, 21.576], [4.504, 1.594, 23.541], [3.611, 8.031, 18.516], [5.872, 5.095, 22.071], [4.462, 10.346, 21.584], [5.878, 6.899, 17.652], [7.702, 0.54, 15.178], [1.737, 6.841, 21.78], [2.062, 1.589, 23.591], [9.756, 1.596, 23.53], [0.426, 1.543, 19.88], [0.623, 5.091, 22.063], [8.206, 3.261, 18.002], [7.316, 8.595, 23.592], [2.061, 5.088, 23.593], [0.575, 10.39, 17.962], [10.169, 4.93, 15.836], [3.033, 10.379, 18.527], [1.402, 10.29, 14.564], [0.626, 8.59, 22.061], [4.458, 6.846, 21.586], [5.939, 5.193, 19.936], [8.414, 1.41, 19.745], [0.067, 4.991, 19.99], [6.849, 1.482, 18.312], [8.535, 8.316, 19.456], [1.884, 1.621, 18.294], [0.627, 1.59, 22.06], [7.317, 1.593, 23.591], [2.72, 1.095, 15.122], [7.352, 3.492, 15.221], [9.542, 10.24, 19.352], [4.569, 3.541, 19.408], [2.062, 8.592, 23.592], [8.069, 8.59, 16.247], [6.986, 6.844, 21.782], [1.739, 10.341, 21.775], [0.057, 4.993, 13.592], [8.455, 5.964, 18.326], [0.937, 6.731, 17.876], [9.755, 5.096, 23.537], [9.662, 3.136, 19.441], [9.757, 8.592, 23.532], [8.462, 6.842, 23.165], [4.457, 3.349, 21.586], [9.709, 6.845, 21.576], [7.315, 5.094, 23.594], [3.207, 3.34, 23.17], [8.463, 10.342, 23.162], [5.874, 1.593, 22.07], [9.712, 10.344, 21.576], [3.209, 10.34, 23.167], [0.583, 8.587, 19.82], [8.354, 4.682, 16.559], [2.748, 2.976, 16.887], [6.885, 6.961, 19.394], [3.208, 6.84, 23.17], [5.875, 8.594, 22.069], [1.684, 4.783, 16.867], [5.812, 1.928, 19.956], [3.008, 2.403, 19.602], [1.781, 8.747, 17.958], [6.943, 1.886, 14.474], [4.119, 6.494, 17.842], [5.383, 2.91, 17.602], [10.142, 6.894, 13.07], [4.588, 9.53, 18.971], [10.123, 10.167, 15.422], [5.295, 1.517, 15.232], [5.761, 8.525, 19.963], [6.673, 7.6, 16.117], [10.089, 9.199, 11.866], [1.839, 4.649, 14.746], [3.429, 5.028, 18.498], [4.361, 2.752, 16.116], [3.511, 7.702, 14.863], [8.524, 0.22, 17.6], [7.298, 6.062, 15.504], [8.542, 4.734, 12.816], [5.318, 8.242, 15.298], [4.17, 0.505, 14.242], [3.204, 6.293, 16.343], [6.608, 5.031, 13.757]]}, "structure_after_r2SCAN": {"cell_angstrom": [10.5, 10.5, 29.0], "elements": "O Si O O Si Si O O O O O Si O Si O Si O O Si O O O O Si Si O Si O Si O Si O O O Si Si O O Si O O O Si O Si O Si Si Si O O O Si Si O O O Si O O O O O O O Si O O O O O O O O O Hf Hf O O O O O O O O Hf O O O O O O O Hf O O O O O O Hf Hf O O O O Hf O Hf Hf O O O Hf Hf O O O O Hf O O O Hf O Hf O O O Hf Hf Hf O Hf O Hf O Hf Hf Hf Hf O O Hf Al Al O O Al O O O Al O O O Al Sn O O O O Al O Sn", "tags": "100000110010011000101101101111001010101110010001001100001110001000001010212211122222122112221212211112211111122111121221112122222222221111221111111111111111111111111", "positions_angstrom": [[8.319, 9.482, 9.814], [5.124, 1.172, 6.427], [5.323, 3.706, 8.765], [8.865, 1.651, 6.13], [7.66, 2.62, 6.649], [10.136, 1.412, 7.1], [7.292, 2.704, 12.583], [3.924, 0.427, 10.6], [8.237, 4.099, 6.397], [4.528, 6.225, 8.771], [1.217, 0.681, 12.643], [8.641, 9.618, 8.257], [7.549, 8.554, 5.406], [5.338, 0.625, 11.346], [3.112, 3.684, 12.487], [0.167, 6.698, 8.792], [8.772, 8.165, 7.555], [3.753, 8.69, 9.232], [2.975, 10.043, 9.619], [9.89, 0.076, 7.979], [9.043, 3.301, 10.438], [5.224, 1.087, 12.899], [0.75, 8.021, 7.995], [9.662, 7.745, 11.706], [0.574, 10.473, 11.356], [2.434, 0.303, 8.291], [7.199, 8.736, 10.72], [8.031, 7.827, 11.739], [2.162, 4.088, 11.174], [3.304, 4.462, 10.137], [5.025, 7.752, 8.816], [9.002, 6.321, 5.587], [6.114, 1.75, 10.468], [10.246, 2.674, 8.129], [8.674, 10.123, 15.592], [6.013, 2.256, 8.962], [1.025, 3.425, 17.393], [3.163, 4.462, 7.368], [10.321, 2.504, 9.802], [1.264, 5.221, 11.843], [6.254, 9.808, 11.439], [3.552, 1.296, 6.047], [1.809, 5.321, 7.066], [2.092, 8.592, 15.503], [9.44, 5.14, 6.615], [1.423, 5.681, 8.619], [2.34, 0.419, 6.681], [3.374, 4.853, 13.579], [8.935, 7.883, 5.947], [7.305, 10.165, 7.533], [1.669, 9.69, 10.463], [9.807, 3.492, 12.984], [4.047, 4.688, 8.76], [1.264, 8.144, 6.446], [5.156, 1.198, 8.065], [0.493, 4.634, 6.345], [6.239, 7.795, 9.854], [8.558, 3.544, 11.959], [10.23, 1.007, 10.424], [9.471, 5.82, 8.093], [0.996, 1.225, 6.276], [10.416, 8.448, 5.542], [3.791, 6.358, 13.118], [2.024, 6.709, 6.2], [6.22, 2.295, 5.937], [6.49, 9.203, 6.485], [7.465, 2.416, 8.253], [5.609, 8.139, 7.34], [10.203, 7.124, 10.281], [2.268, 9.375, 6.159], [1.237, 3.028, 10.38], [5.518, 10.246, 5.75], [4.933, 5.244, 23.035], [3.381, 9.627, 13.561], [7.417, 10.493, 21.267], [8.892, 3.494, 22.654], [10.427, 6.936, 18.897], [6.05, 10.655, 17.593], [4.823, 4.286, 14.278], [2.168, 3.49, 21.268], [4.935, 8.742, 23.032], [7.414, 3.494, 21.272], [10.14, 3.502, 21.067], [4.936, 1.743, 23.032], [3.999, 8.201, 18.075], [6.302, 5.244, 21.562], [4.893, 10.495, 21.075], [6.246, 6.975, 17.204], [7.755, 0.541, 14.656], [2.168, 6.99, 21.271], [2.493, 1.738, 23.082], [10.187, 1.745, 23.02], [0.868, 1.633, 19.292], [1.054, 5.241, 21.554], [8.707, 3.319, 17.499], [7.747, 8.744, 23.083], [2.492, 5.238, 23.084], [0.913, 10.489, 17.337], [10.02, 5.082, 15.488], [3.345, 10.487, 18.112], [1.464, 10.294, 14.407], [1.057, 8.739, 21.551], [4.889, 6.996, 21.076], [6.311, 5.376, 19.433], [8.826, 1.544, 19.251], [0.532, 5.106, 19.432], [7.247, 1.654, 17.871], [8.946, 8.466, 18.957], [2.333, 1.692, 17.514], [1.058, 1.74, 21.55], [7.748, 1.742, 23.082], [2.763, 0.962, 15.331], [7.248, 3.461, 14.988], [9.936, 10.394, 18.84], [4.945, 3.691, 19.025], [2.493, 8.741, 23.082], [8.178, 8.611, 15.79], [7.416, 6.993, 21.272], [2.17, 10.491, 21.265], [0.184, 5.16, 13.551], [8.789, 6.076, 17.946], [1.338, 6.837, 17.456], [10.186, 5.246, 23.028], [10.166, 3.222, 18.946], [10.188, 8.742, 23.023], [8.893, 6.992, 22.655], [4.888, 3.499, 21.077], [10.14, 6.994, 21.066], [7.746, 5.243, 23.085], [3.638, 3.489, 22.661], [8.894, 10.492, 22.652], [6.305, 1.743, 21.56], [10.143, 10.494, 21.066], [3.64, 10.489, 22.658], [0.979, 8.734, 19.313], [8.34, 4.859, 16.356], [3.321, 3.329, 16.304], [7.264, 7.157, 18.969], [3.64, 6.989, 22.661], [6.306, 8.744, 21.56], [2.172, 4.985, 16.755], [6.199, 2.098, 19.473], [3.428, 2.533, 18.843], [2.135, 8.879, 17.58], [6.784, 1.783, 14.043], [4.518, 6.655, 17.502], [5.978, 3.403, 17.237], [10.087, 6.927, 13.02], [4.94, 9.751, 18.57], [10.136, 10.122, 14.934], [5.358, 1.628, 15.178], [6.165, 8.72, 19.444], [6.747, 7.729, 15.625], [10.165, 9.264, 11.924], [2.039, 4.962, 14.551], [3.71, 5.247, 18.176], [4.969, 3.183, 15.817], [3.69, 7.837, 14.495], [8.765, 0.296, 17.103], [7.178, 6.121, 14.942], [7.921, 5.093, 12.116], [5.432, 8.569, 14.92], [4.258, 0.511, 14.334], [3.751, 6.372, 15.933], [6.679, 4.775, 13.607]]}, "run_times": ["melt and quench of 2 cells with the learned potential PET-MAD, 64 runs (165 atoms): 2,051 to 6,573 s each on 4 vCPUs (AMD EPYC, Intel Xeon).", "r²SCAN relaxation, 127 runs (165 atoms): 98 to 1,062 s each on 16 vCPUs (AMD EPYC, Intel Xeon).", "HSE06 single point, 3 runs (165 atoms): 389 to 684 s each on 16 vCPUs (AMD EPYC)."]}